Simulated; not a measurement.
{"formula": "CaFeAsF", "space_group": "P4/nmm", "property": "band gap and magnetic moments under pressure", "method": {"name": "r²SCAN, from cells of slightly less and more volume with the shape and atoms relaxed, at 0 K", "program": "dft", "known_error": "In our tests of r²SCAN on nine mostly stiff crystals without moments, the gap's dE/d ln V was on average 1.0 eV from the measured one and its dE/dP 7 meV per GPa, though a soft crystal's error per GPa can be many times that, and those tests say nothing of a magnet's slopes."}, "notes": ["The remaining notes are on the crystal's structure and ground state.", "In square sheets of Fe in tetrahedra, r²SCAN gives moments that are too large, and often a gap. Real crystals with such sheets are mostly metals, with smaller moments or, as in FeSe and LiFeAs, no magnetic order.", "r²SCAN can choose the wrong magnetic order, or give one to a crystal that really has none."], "caution": "The crystal's structure or ground state is in some doubt; see the notes after the results.", "values": {"gap_slope_with_pressure_meV_per_GPa": -34.7, "gap_slope_with_log_volume_eV": 2.47, "least_direct_gap_slope_with_log_volume_eV": 2.49, "log_moment_slope_with_log_volume": 0.51, "hydrostatic_bulk_modulus_GPa": 71.1}, "measured": ["Measured on CaFeAsF (Cmme): bulk modulus 89.4 GPa (powder, 40 K, synchrotron XRD in helium)."], "structure": {"origin_choice": 2, "cell": {"a": 3.915, "c": 8.583}, "sites": [["Ca", "2c", 0.25, 0.25, 0.3502], ["Fe", "2a", 0.75, 0.25, 0], ["As", "2c", 0.25, 0.25, 0.8314], ["F", "2b", 0.75, 0.25, 0.5]], "relaxed_in": "r²SCAN", "starting_structure": "a calculated one from the Open Quantum Materials Database"}, "ground_state": {"method": "r²SCAN", "program": "dft", "energy_above_hull_meV_per_atom": 0, "band_gap_eV": 0.35, "magnetic_order": "antiferromagnetic"}, "notes_on_the_results": {"notes": ["With 1% less and more volume (steps of 0.01 in ln V), and the shape and atoms relaxed, in the same magnetic order, the pressure changes by +0.73 and −0.69 GPa, which is a bulk modulus of 71.1 GPa. Each 1% of volume changes a by 0.27% and c by 0.46%.", "The r²SCAN gap changes by −25 meV when squeezed and by +24 meV when stretched, so dE/d ln V is 2.47 eV and dE/dP is −34.7 meV per GPa.", "The least direct gap changes by −25 meV when squeezed and by +24 meV when stretched, so its dE/d ln V is 2.49 eV and its dE/dP is −35.0 meV per GPa.", "The integral of the spin density's size, which is 0.80 μB per atom, changes by −0.52% when squeezed and by +0.50% when stretched, so d ln m/d ln V is 0.51.", "The remaining notes are on the crystal's structure and ground state.", "In its magnetic order, a distortion strains the crystal by up to 1.5%, which is averaged out in the structure that is given."]}, "run_times": {"this_property": ["r²SCAN relaxation in a fixed cell, 6 runs (16 atoms, 147 k-points, spin-polarised): from 14 s (1 step) to 29 s (2 steps) on 16 vCPUs (AMD EPYC), summing to 2.2 min.", "r²SCAN single point with band energies, 3 runs (16 atoms, 147 k-points, bands at 27 k-points, spin-polarised): 16 to 23 s each on 16 vCPUs (AMD EPYC), summing to 56 s.", "Together these used 50 vCPU-minutes."]}}